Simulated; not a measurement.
{"formula": "NaLiSe", "space_group": "Pnma", "property": "refractive index and optical absorption", "method": {"name": "r²SCAN by independent particles, moved to HSE06's gap, without excitons, local fields, phonons or spin–orbit coupling", "program": "dft", "known_error": "In our tests on 54 crystals with direct gaps over 1.2 eV, it missed the refractive index measured below the gap by 3% on average, while Abbe numbers were about a quarter too high, and absorption near the edge was often only half the measured."}, "notes": ["The onsets share the error of HSE06's gap. In our tests on 150 semiconductors to which it gave 1 to 4 eV, HSE06 missed the measured gap by 0.3 eV on average, and was up to about 1 eV too narrow in ionic ones.", "The remaining notes are on the crystal's structure and ground state.", "The gap in r²SCAN is typically 20 to 30% too narrow, by our tests."], "caution": "Some of these results are doubtful; see the notes after them.", "values": {"refractive_index_at_long_wavelengths": 2.07, "electronic_permittivity": 4.29, "refractive_index_at_589_nm": 2.16, "refractive_index_at_589_nm_by_polarisation": {"along a": 2.17, "along b": 2.15, "along c": 2.17}, "birefringence_at_long_wavelengths": 0.016, "birefringence_at_589_nm": 0.021, "abbe_number": 16, "onset_of_direct_absorption_at_1_per_μm_eV": 3.56, "onset_above_band_gap_eV": 0.07, "onset_of_direct_absorption_at_10_per_μm_eV": 4.49, "direct_absorption_at_589_nm_per_μm": 0, "efficiency_of_an_ideal_solar_cell_0.5_μm_thick_by_direct_absorption_percent": 1.1}, "structure": {"cell": {"a": 7.143, "b": 4.241, "c": 7.718}, "sites": [["Na", "4c", 0.0149, 0.25, 0.1833], ["Li", "4c", 0.1428, 0.25, 0.5715], ["Se", "4c", 0.2777, 0.25, 0.8926]], "relaxed_in": "r²SCAN", "starting_structure": "a calculated one from the Materials Project"}, "ground_state": {"method": "r²SCAN", "program": "dft", "energy_above_hull_meV_per_atom": 0, "magnetic_order": "none"}, "notes_on_the_results": {"notes": ["Every transition is moved up by 0.21 eV, which makes the least direct gap 3.49 eV, as in HSE06. That is also its band gap.", "The transition across r²SCAN's least direct gap, at Γ, is allowed: its Kane energy 2|p|²/m is 3.50 eV, as a mean over polarisations (10 along a, 0.00 along b and 0.00 along c). Another strong transition lies only 0.08 eV higher, and isn't counted.", "Some polarisation reaches 1 per μm at 3.51 eV, and at 3.60 eV all of them do, a spread of 0.09 eV. By axis, it is first reached at 3.51 eV along a, 3.58 eV along b and 3.60 eV along c.", "Up to 10 eV, the mean ε₂, smoothed, has peaks of 9.4 at 5.8 eV and 7.0 at 7.3 eV.", "Spin–orbit coupling, which is left out, narrows the band gap by 0.09 eV, and may move the onsets by as much."]}, "run_times": {"this_property": ["HSE06 single point with band energies (12 atoms, 45 k-points, bands at 3 k-points): 19 s on 16 vCPUs (AMD EPYC).", "r²SCAN single point with independent-particle optics, 2 runs (12 atoms, 72 k-points): 11 s (1 k-point for the optics, 22 empty bands) and 2.2 min (46 empty bands) on 4 vCPUs (AMD EPYC).", "Together these used 15 vCPU-minutes."]}}